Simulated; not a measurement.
{"formula": "LaDy3S6", "space_group": "P2_1/m", "property": "effective masses", "method": {"name": "r²SCAN without spin–orbit coupling or phonons, as the bare bands' conductivity masses, averaged over each edge's carriers at 300 K", "program": "Our DFT code and BoltzTraP2 26.3.1", "known_error": "We have no test with 4f electrons in the core, and in our tests against HSE06 with spin–orbit coupling, r²SCAN's mean masses were 8% off for the electrons of 12 semiconductors and 13% off for the holes of nine, which were mostly too light."}, "notes": ["A carrier's mass is the harmonic mean over directions.", "The distance to the next band is the least at one k-point, among the states within 0.1 eV of the edge.", "Real 4f levels, which are left out, can lie within the gap, and then take the place of a band edge.", "The remaining notes are on the crystal's structure and ground state.", "Dy is calculated as trivalent, with its 4f electrons held in the core, so their moment and levels are left out. Its PAW file is pslibrary's, regenerated with an added f projector that was set by agreement with VASP.", "The gap in r²SCAN is typically 20 to 30% too narrow, by our tests."], "structure": {"cell": {"a": 11.102, "b": 4.013, "c": 11.377, "beta": 108.77}, "sites": [["La", "2e", 0.0509, 0.25, 0.195], ["Dy", "2e", 0.1614, 0.25, 0.5877], ["Dy", "2e", 0.4446, 0.25, 0.333], ["Dy", "2e", 0.6791, 0.25, 0.0016], ["S", "2e", 0.1202, 0.25, 0.963], ["S", "2e", 0.3935, 0.25, 0.5567], ["S", "2e", 0.478, 0.25, 0.1108], ["S", "2e", 0.7308, 0.25, 0.7707], ["S", "2e", 0.8026, 0.25, 0.2514], ["S", "2e", 0.9177, 0.25, 0.5923]], "relaxed_in": "r²SCAN", "starting_structure": "a calculated one from the Alexandria database"}, "values": {"electron_mass_mₑ": 0.73, "electron_masses_by_direction_mₑ": {"along b": 0.45, "at 15° from the normal to the ab plane": 0.87, "at 15° from a": 1.4}, "electron_density_of_states_mass_mₑ": 0.81, "effective_density_of_conduction_states_at_300_K_per_cm3": 1.8e+19, "conduction_bottom_at": "Γ", "distance_to_the_next_conduction_band_eV": 0.61, "hole_mass_mₑ": 0.68, "hole_masses_by_direction_mₑ": {"at 31° from c": 0.34, "along b": 1.2, "at 31° from the normal to the bc plane": 1.7}, "hole_density_of_states_mass_mₑ": 0.84, "effective_density_of_valence_states_at_300_K_per_cm3": 1.9e+19, "valence_top_at": "Γ", "distance_to_the_next_valence_band_eV": 0.36}, "ground_state": {"method": "r²SCAN", "program": "our DFT code", "energy_above_hull_meV_per_atom": 0, "magnetic_order_without_4f_moments": "none"}, "run_times": {"this_property": ["Our DFT code, r²SCAN single point with band energies, 6 runs (20 atoms, 20 k-points): from 18 s (bands at 39 k-points) to 63 s (bands at 320 k-points) on 16 vCPUs (AMD EPYC), summing to 4.5 min.", "BoltzTraP2, band interpolation and Boltzmann transport (20 atoms, 4 bands, 545 irreducible k-points): 13 s on 4 vCPUs (AMD EPYC).", "Together these used 74 vCPU-minutes."]}}